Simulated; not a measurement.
{"formula": "In2GeS", "space_group": "I-42d", "property": "vacancy", "of": {"defect": "Ge vacancy", "charge": 0}, "method": {"name": "r²SCAN+rVV10 supercell, relaxed in a fixed cell", "program": "dft", "known_error": "In 25 pure metals the vacancy's energy was 0.3 eV from the measured one on average and up to 1.1 eV off, and five vacancies other than O's in compounds with a gap were 0.2 to 1.1 eV too low; no alloy or metallic compound was checked, and of magnetic compounds only two oxides, whose O vacancies were 0.3 and 0.9 eV too high."}, "notes": ["It is in a supercell of 64 atoms that repeats every 12.0 Å.", "Only the neutral defect was calculated, though in a crystal with a gap a charged one may cost less."], "caution": "Some of these results are doubtful; see the notes after them.", "values": {"formation_energy_with_its_atom_put_in_its_element_eV": 2.11, "element_as": "Ge (space group Fd-3m)", "change_of_net_moment_muB": 0.0}, "structure": {"cell": {"a": 5.979, "c": 12.264}, "sites": [["In", "8d", 0.2425, 0.25, 0.125], ["Ge", "4a", 0, 0, 0], ["S", "4b", 0, 0, 0.5]], "relaxed_in": "r²SCAN+rVV10", "starting_structure": "a calculated one from the Alexandria database"}, "ground_state": {"method": "r²SCAN+rVV10", "program": "dft", "energy_above_hull_meV_per_atom": 33, "magnetic_order": "none"}, "notes_on_the_results": {"notes": ["Relaxing moves the nearest atoms: 4 In by 0.44 Å inwards. The distances that shorten by 0.4 Å or more, to under 3.6 Å, are 4 In–In from 4.25 to 3.39 Å.", "The crystal's gap in r²SCAN+rVV10 is 0.40 eV, and the vacancy leaves 2.0 electrons in levels about 0.1 eV under the conduction band, and 0.5 empty states in it, about 0.3 eV above the valence band. In so small a cell, the vacancy's energy can lie 0.5 eV from a lone one's.", "The final run's finer k-points raised the vacancy's energy by 0.11 eV, which is included. A learned potential (PET-OMat) gave DFT its first guess, and found no other low minimum by pushing the atoms around this vacancy. From the undistorted crystal, DFT reached the same energy.", "The crystal lies above a mixture that has elemental Ge, so Ge's chemical potential in it may be above the element's, which would raise the energy by as much.", "The remaining notes are on the crystal's structure and ground state.", "In r²SCAN+rVV10, a gap as narrow as this crystal's is often half the real one, or less."]}, "run_times": {"this_property": ["The learned potential PET-OMat, relaxations of a supercell with a vacancy (63 atoms, 1 defect position): 40 s on 16 vCPUs (AMD EPYC).", "r²SCAN+rVV10 relaxation in a fixed cell, 3 runs (9 k-points): from 33 s (64 atoms, 4 steps) to 49 s (63 atoms, 7 steps) on 16 vCPUs (AMD EPYC), summing to 1.9 min.", "r²SCAN+rVV10 single point, 6 runs (63 atoms): from 26 s (9 k-points) to 1.7 min (9 k-points, spin-polarised) on 16 vCPUs (AMD EPYC), summing to 6.7 min.", "r²SCAN+rVV10 single point, 2 runs (8 atoms): 8 s (72 k-points) and 11 s (256 k-points) on 4 vCPUs (AMD EPYC).", "Together these used 2.5 vCPU-hours.", "Its runs, timed or not, include those on the perfect crystal, but not any shared ones behind its element's energy."]}}